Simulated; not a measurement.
{"formula": "Na3CaEu2BiSb2", "space_group": "Amm2", "property": "Mössbauer parameters", "of": {"nucleus": "151Eu"}, "method": {"name": "r²SCAN+rVV10", "program": "dft", "known_error": "In our tests its isomer shifts missed 26 measured ones by 1.3 mm/s on average, of a range of 14."}, "notes": ["The parameters are for atoms at rest. Velocities are for the γ ray of 21.54 keV. The coupling is eQVzz, for the ground level's tabulated quadrupole moment Q of +903 mb (Stone, IAEA, INDC(NDS)-0833, 2021).", "The isomer shift is against EuF₃, from the density at the nucleus by a straight line that is fitted to the measured shifts of 26 sites. It spreads the shifts of Eu(II) about half as widely again as they are measured. For Eu(III) it has held only in oxides and a fluoride. Beside Cl and Br, r²SCAN left that ion partly divalent, and its shift 4 mm/s too low. We haven't compared this nucleus's calculated couplings with measured ones.", "Spin–orbit coupling is left out, which can move the gradients at and beside Eu, Bi and Sb. In our tests it moved some heavy elements' by next to nothing, and Bi's in Bi₂Se₃ by over half.", "The gradients are those of the magnetic state, whose order, uneven filling of the orbitals or slight distortion can give a site a gradient or an asymmetry that the structure's symmetry forbids.", "The remaining notes are on the crystal's structure and ground state.", "r²SCAN can make the volume of a compound of divalent Eu 5% too small.", "r²SCAN puts europium's filled 4f states too high, so the real gap may be much wider than r²SCAN's.", "The ground state's two gaps alone don't show whether spin–orbit coupling has inverted the bands.", "With spin–orbit coupling a gap in r²SCAN+rVV10 is usually too narrow, unless the bands are inverted, so it needn't be nearer the real one than the gap without.", "r²SCAN+rVV10 can choose the wrong magnetic order, or give one to a crystal that really has none."], "caution": "The crystal's structure or ground state is in some doubt; see the notes after the results.", "structure": {"cell": {"a": 4.78, "b": 13.905, "c": 8.116}, "sites": [["Na", "2a", 0, 0, 0], ["Na", "4d", 0, 0.1223, 0.3672], ["Ca", "2b", 0.5, 0, 0.6634], ["Eu", "4e", 0.5, 0.2114, 0.032], ["Bi", "2b", 0.5, 0, 0.2476], ["Sb", "4d", 0, 0.1643, 0.7429]], "relaxed_in": "r²SCAN+rVV10", "starting_structure": "a calculated one from the Open Quantum Materials Database"}, "values": {"sites": {"Eu": {"isomer_shift_mm_per_s": -11.6, "quadrupole_coupling_mm_per_s": 13.67, "Vzz_1e21_V_per_m2": 10.9, "asymmetry": 0.07, "Vzz_axis": "towards a neighbouring Bi"}}}, "ground_state": {"method": "r²SCAN+rVV10", "program": "dft", "energy_above_hull_meV_per_atom": 2, "magnetic_order": "antiferromagnetic", "kind_of_order_is_decided_in_this_method": false}, "notes_on_the_results": {"notes": ["No hyperfine field is given, since in our tests at Eu and Gd its contact part was 3 to 8 times the whole measured field.", "The remaining notes are on the crystal's structure and ground state.", "The magnetic order is undecided, since the lowest states are too close to rank with confidence.", "The gap depends on the order: in r²SCAN+rVV10 and on the same k-points, another state, with a net moment of 14.0 μB per formula unit, has no gap."]}, "run_times": {"this_property": ["r²SCAN+rVV10 single point with electric field gradients (18 atoms, 162 k-points, spin-polarised): 80 s on 16 vCPUs (Intel Xeon)."]}}